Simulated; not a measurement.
{"formula": "FeP3O9", "space_group": "Cc", "property": "surface energy and band edges", "of": {"face": "(0 0 1)", "terminations": ["half a plane of Fe, with FeO2 at 0.28 Å beneath it as cut", "half a plane of Fe, with O at 0.16 Å beneath it as cut"]}, "method": {"name": "r²SCAN+U (U = 2.5 eV on Fe) on a slab, with HSE06 for the band edges that are marked so", "program": "dft"}, "notes": ["The cut leaves half of one plane on each side, and a face that ends in a whole plane can have very different values.", "The cut breaks 7.1 Fe–O (1.99 to 2.02 Å) and 2.4 P–O (1.58 to 1.59 Å) bonds per nm², for the two new faces together.", "The slab's two sides differ, so its energy and stress are their means, and any pair of numbers is in the order of the terminations.", "With a U, the d or f electrons at a face may have several states, and no other was sought.", "The slab is bare and stoichiometric. A learned potential (PET-OMat) chose its cut and starting positions, from which r²SCAN+U relaxed it, with its middle held.", "The remaining notes are on the crystal's structure and ground state.", "In our tests on oxides, the gap in r²SCAN with a U missed measured ones by 0.5 eV on average, and was about as often too wide as too narrow.", "r²SCAN+U can choose the wrong magnetic order, or give one to a crystal that really has none."], "caution": "Some of these results are doubtful; see the notes after them.", "values": {"mean_surface_energy_J_per_m2": null, "ionisation_energy_eV": null, "electron_affinity_eV": null}, "structure": {"cell": {"a": 13.205, "b": 19.171, "c": 9.456, "beta": 126.96}, "sites": [["Fe", "4a", 0, 0.0786, 0], ["Fe", "4a", 0.0022, 0.4108, 0.0027], ["Fe", "4a", 0.4811, 0.2564, 0.9662], ["P", "4a", 0.1295, 0.1949, 0.3043], ["P", "4a", 0.131, 0.1365, 0.8134], ["P", "4a", 0.1442, 0.4728, 0.8358], ["P", "4a", 0.2245, 0.3552, 0.708], ["P", "4a", 0.2522, 0.3136, 0.256], ["P", "4a", 0.266, 0.0206, 0.7769], ["P", "4a", 0.3479, 0.1379, 0.6556], ["P", "4a", 0.352, 0.1989, 0.1529], ["P", "4a", 0.3627, 0.469, 0.6765], ["O", "4a", 0.0184, 0.2132, 0.3006], ["O", "4a", 0.0314, 0.1084, 0.8261], ["O", "4a", 0.0477, 0.4644, 0.8683], ["O", "4a", 0.0883, 0.1688, 0.6427], ["O", "4a", 0.1004, 0.1622, 0.1405], ["O", "4a", 0.1265, 0.4691, 0.2187], ["O", "4a", 0.1294, 0.3073, 0.565], ["O", "4a", 0.1329, 0.3365, 0.0843], ["O", "4a", 0.1511, 0.0141, 0.1232], ["O", "4a", 0.1523, 0.401, 0.761], ["O", "4a", 0.2168, 0.1435, 0.4647], ["O", "4a", 0.2163, 0.1912, 0.9675], ["O", "4a", 0.2209, 0.26, 0.3548], ["O", "4a", 0.232, 0.0772, 0.8652], ["O", "4a", 0.2622, 0.4079, 0.6158], ["O", "4a", 0.2813, 0.4763, 0.021], ["O", "4a", 0.3329, 0.0625, 0.709], ["O", "4a", 0.3348, 0.2712, 0.2159], ["O", "4a", 0.3383, 0.3672, 0.3875], ["O", "4a", 0.3399, 0.3254, 0.8723], ["O", "4a", 0.3546, 0.1903, 0.7773], ["O", "4a", 0.3654, 0.0225, 0.4297], ["O", "4a", 0.3743, 0.1428, 0.2775], ["O", "4a", 0.3958, 0.5013, 0.3451], ["O", "4a", 0.4514, 0.21, 0.1268], ["O", "4a", 0.4544, 0.1377, 0.6417], ["O", "4a", 0.4718, 0.4462, 0.6792]], "relaxed_in": "r²SCAN+U (U = 2.5 eV on Fe)", "starting_structure": "a measured one from the Crystallography Open Database", "slab": {"atoms": 234, "thickness_A": 22.7, "surface_cell": {"a": 11.64, "b": 11.64, "gamma": 110.9}}}, "ground_state": {"method": "r²SCAN+U", "program": "dft", "energy_above_hull_meV_per_atom": 0, "magnetic_order": "antiferromagnetic"}, "notes_on_the_results": {"notes": ["The slab, or the cell that it's set against, may not have kept the crystal's state of spins and orbitals, since the slab has under a quarter of that cell's gap. So its figures are unreliable, and none is given as a value."], "on_the_method": {"known_error": "None applies, since it gives no value."}}, "run_times": {"this_property": ["The learned potential PET-OMat, first guess at the structure, which DFT may not use (78 atoms): 33 s on 4 vCPUs (AMD EPYC).", "The learned potential PET-OMat, screening and relaxations of candidate slabs, 10 runs: from 10 s (at most 96 atoms) to 22 min (at most 200 atoms, 10 faces) on 16 vCPUs, summing to 55 min.", "r²SCAN+U single point, 12 runs (spin-polarised): from 7.2 min (78 atoms, 240 k-points) to 75 min (234 atoms, 36 k-points, cell with vacuum) on 32 vCPUs, summing to 7.3 h.", "r²SCAN+U single point, 16 runs (spin-polarised): from 44 s (78 atoms, 12 k-points) to 37 min (156 atoms, 25 k-points, cell with vacuum) on 16 vCPUs (AMD EPYC), summing to 2.6 h.", "r²SCAN+U single point (78 atoms, 216 k-points, spin-polarised): 14 min on 16 vCPUs (Intel Xeon).", "r²SCAN+U single point (78 atoms, 240 k-points, spin-polarised): 21 s on one H100 GPU.", "r²SCAN+U single point, 2 runs (spin-polarised): 5.2 min (78 atoms, 252 k-points) and 28 min (156 atoms, 36 k-points, cell with vacuum) on 32 vCPUs (AMD EPYC).", "r²SCAN+U relaxation in a fixed cell (156 atoms, 4 k-points, spin-polarised, cell with vacuum, 8 steps): 8.0 min on 16 vCPUs (AMD EPYC).", "r²SCAN+U relaxation in a fixed cell (156 atoms, 16 k-points, spin-polarised, cell with vacuum, 9 steps): 17 min on 32 vCPUs (AMD EPYC).", "r²SCAN+U relaxation in a fixed cell, 4 runs (spin-polarised, cell with vacuum): from 15 min (234 atoms, 9 k-points, 11 steps) to 83 min (234 atoms, 16 k-points, 19 steps) on 32 vCPUs (AMD EPYC), summing to 2.8 h.", "r²SCAN+U relaxation in a fixed cell, 2 runs (156 atoms, 4 k-points, spin-polarised, cell with vacuum): 14 min (14 steps) and 16 min (25 steps) on 16 vCPUs (AMD EPYC).", "r²SCAN+U single point with band energies, 2 runs (234 atoms, bands at 14 k-points, spin-polarised, cell with vacuum): 32 min (25 k-points) and 55 min (36 k-points) on 32 vCPUs.", "r²SCAN+U single point with band energies, 3 runs (spin-polarised): from 28 s (78 atoms, 6 k-points, bands at 1 k-point) to 18 min (234 atoms, 9 k-points, bands at 14 k-points, cell with vacuum) on 16 vCPUs (AMD EPYC), summing to 20 min.", "HSE06 single point, 2 runs (spin-polarised): 82 s (78 atoms, 6 k-points) and 18 min (156 atoms, 4 k-points, cell with vacuum) on 32 vCPUs.", "HSE06 single point (156 atoms, 4 k-points, spin-polarised, cell with vacuum): 16 min on 16 vCPUs (AMD EPYC).", "Together these used 487 vCPU-hours and 21 s of an H100.", "These runs were for 9 cuts of its faces together."]}}